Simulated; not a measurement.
{"formula": "NaBaP3O9·3H2O", "space_group": "P-1", "property": "band gap under pressure", "method": {"name": "r²SCAN, from cells of slightly less and more volume with the shape and atoms relaxed, at 0 K", "program": "dft", "known_error": "In our tests of r²SCAN on nine mostly stiff crystals without moments, the gap's dE/d ln V was on average 1.0 eV from the measured one and its dE/dP 7 meV per GPa, though a soft crystal's error per GPa can be many times that."}, "notes": ["The remaining notes are on the crystal's structure and ground state.", "The gap in r²SCAN is typically 20 to 30% too narrow, by our tests."], "structure": {"cell": {"a": 7.011, "b": 8.984, "c": 9.997, "alpha": 63.15, "beta": 83.9, "gamma": 75.66}, "sites": [["Na", "2i", 0.2077, 0.3706, 0.1281], ["Ba", "2i", 0.0452, 0.2412, 0.8018], ["H", "2i", 0.2107, 0.3336, 0.4665], ["H", "2i", 0.2921, 0.9723, 0.3459], ["H", "2i", 0.2738, 1.0149, 0.1358], ["H", "2i", 0.3258, 0.9124, 0.0387], ["H", "2i", 0.3962, 0.3586, 0.5156], ["H", "2i", 0.4841, 0.036, 0.2701], ["P", "2i", 0.1489, 0.6969, 0.5845], ["P", "2i", 0.2135, 0.7753, 0.8237], ["P", "2i", 0.456, 0.4738, 0.8023], ["O", "2i", 0.0043, 0.4029, 0.3364], ["O", "2i", 0.0675, 0.6907, 0.9335], ["O", "2i", 0.1455, 0.7923, 0.419], ["O", "2i", 0.1527, 0.8259, 0.6546], ["O", "2i", 0.2189, 0.9817, 0.0691], ["O", "2i", 0.2654, 0.927, 0.8206], ["O", "2i", 0.2908, 0.2991, 0.5542], ["O", "2i", 0.3276, 0.577, 0.2077], ["O", "2i", 0.3407, 0.0671, 0.2664], ["O", "2i", 0.3384, 0.3476, 0.9003], ["O", "2i", 0.3666, 0.5712, 0.633], ["O", "2i", 0.4176, 0.6336, 0.8445]], "relaxed_in": "r²SCAN", "starting_structure": "a measured one from the Crystallography Open Database"}, "values": {"gap_slope_with_pressure_meV_per_GPa": 95.2, "gap_slope_with_log_volume_eV": -2.73, "least_direct_gap_slope_with_log_volume_eV": -2.62, "hydrostatic_bulk_modulus_GPa": 28.6}, "ground_state": {"method": "r²SCAN", "program": "dft", "energy_above_hull_meV_per_atom": 35, "band_gap_eV": 6.06, "magnetic_order": "none"}, "notes_on_the_results": {"notes": ["With 2% less and more volume (steps of 0.02 in ln V), and the shape and atoms relaxed, the pressure changes by +0.61 and −0.53 GPa, which is a bulk modulus of 28.6 GPa. Each 1% of volume changes a by 0.31%, b by 0.18% and c by 0.32%, and the angles too.", "The r²SCAN gap changes by +56 meV when squeezed and by −53 meV when stretched, so dE/d ln V is −2.73 eV and dE/dP is 95.2 meV per GPa.", "The least direct gap changes by +54 meV when squeezed and by −51 meV when stretched, so its dE/d ln V is −2.62 eV and its dE/dP is 91.5 meV per GPa."]}, "run_times": {"this_property": ["r²SCAN relaxation in a fixed cell, 9 runs (46 atoms, 80 k-points): from 67 s (6 steps) to 1.9 min (9 steps) on 16 vCPUs, summing to 14 min.", "r²SCAN single point with band energies, 3 runs (46 atoms, 24 k-points): from 24 s (bands at 65 k-points) to 34 s (bands at 80 k-points) on 16 vCPUs (AMD EPYC), summing to 87 s.", "Together these used 4.1 vCPU-hours."]}}